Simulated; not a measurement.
{"formula": "Ti4GeN3", "space_group": "P6_3/mmc", "property": "Bader charges", "method": {"name": "r²SCAN, with Bader's analysis of the density", "program": "our DFT code", "known_error": "In our tests on over 100 crystals, our DFT code's and VASP's mean charges of an element differed by 0.01 e in the median, and by about 0.3 e at most, in perchlorates, where our DFT code's match a calculation with all the electrons."}, "notes": ["Sites are numbered by element in the order of the structure's list, and are given only where an element's atoms differ by 0.05 e or more.", "A Bader charge is not an oxidation state: in a salt it's usually smaller, and in an alloy it also counts how the atoms share the space.", "Our own script averages the atoms' charges, and gives any maximum of the density on a bond between two like atoms of a non-metal or metalloid to those atoms.", "Electrons between the atoms, as in an electride, count as an atom's unless the density has a maximum there."], "structure": {"cell": {"a": 3.008, "c": 22.652}, "sites": [["Ti", "4e", 0, 0, 0.1582], ["Ti", "4f", "1/3", "2/3", 0.055], ["Ge", "2c", "1/3", "2/3", 0.25], ["N", "2a", 0, 0, 0], ["N", "4f", "1/3", "2/3", 0.6078]], "relaxed_in": "r²SCAN", "starting_structure": "a calculated one, made by putting other elements into a structure from the Materials Project or the Crystallography Open Database and relaxing it with the learned potential PET-OMat"}, "values": {"mean_charges_e": {"Ti": 1.66, "Ge": -1.07, "N": -1.85}, "charges_of_unlike_sites_e": {"Ti1": 1.49, "Ti2": 1.82, "N1": -1.81, "N2": -1.87}, "mean_basin_volumes_Å3": {"Ti": 8.5, "Ge": 20.6, "N": 11.3}}, "ground_state": {"method": "r²SCAN", "program": "our DFT code", "energy_above_hull_meV_per_atom": 10, "magnetic_order": "none"}, "run_times": {"this_property": ["Our DFT code, r²SCAN single point with Bader charges (16 atoms, 768 k-points): 19 s on 4 vCPUs (AMD EPYC)."]}}